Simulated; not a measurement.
{"formula": "Co2Ni3", "space_group": "C2/m", "property": "magnetocrystalline anisotropy and orbital moments", "method": {"name": "r²SCAN with spin–orbit coupling, in the projected form, by second variation, summed by tetrahedra, without the spins' canting", "program": "dft", "known_error": "On 20 ferromagnetic metals in our tests, given their measured structures and orders, it had the measured easy direction for 16 and the anisotropy constant within a factor of two for 10, but another order can reverse its sign. r²SCAN has no unique form for spins that can tilt. On 60 random magnets with small cells, in the DFT code but with smearing, older PAW data and coarser k-meshes, the spin–orbit part in its multicollinear form, which we trust less, differed from the projected form's by a median of 21%, and had the other sign for 6."}, "notes": ["The anisotropy field is 2K/M, the magnetic hardness is √(K/μ₀M²), and the bound on the energy product is for a coercivity as large as that field.", "The anisotropy is for 0 K, and includes the dipolar energy. We haven't tested the orbital moments against measurements.", "An element's sites are numbered as they come in the structure.", "The remaining notes are on the crystal's structure and ground state.", "r²SCAN puts the magnetic metals Cr, Fe and Co too low in energy beside many of their compounds, so one that has been made can seem unstable, most of all where that element is among its competing phases.", "r²SCAN can give a metal moments that are too large, or that the real one lacks, and can choose the wrong order."], "caution": "The crystal's structure or ground state is in some doubt; see the notes after the results.", "values": {"anisotropy_constant_MJ_per_m3": 0.81, "anisotropy_energy_meV_per_magnetic_atom": 0.054, "easy_axis": "[302]", "hard_axis": "[−0.05 0 1]", "direction_is_clear_of_the_k_point_error": true, "anisotropy_field_T": 1.6, "magnetic_hardness_parameter": 0.79, "bound_on_the_energy_product_kJ_per_m3": 322, "spin_magnetisation_T": 1.27, "orbital_moments_μB": {"spins along [302]": {"Co1": 0.076, "Co2": 0.075, "Ni1": 0.066, "Ni2": 0.049, "Ni3": 0.048}, "spins along b": {"Co1": 0.073, "Co2": 0.078, "Ni1": 0.054, "Ni2": 0.048, "Ni3": 0.049}}}, "measured": ["Measured on Co0.4Ni0.6 (alloy, Fm-3m): magnetic anisotropy constant -0.0074 MJ/m³ (293 K, K1; composition in %).", "Measured on Ni0.6Co0.4 (alloy, fcc, Fm-3m): saturation magnetisation 1.16 T."], "structure": {"cell": {"a": 12.399, "b": 2.424, "c": 7.608, "beta": 109.54}, "sites": [["Co", "4i", 0.1929, 0, 0.3607], ["Co", "4i", 0.2902, 0, 0.1424], ["Ni", "4i", 0.0193, 0, 0.7634], ["Ni", "4i", 0.3983, 0, 0.9281], ["Ni", "4i", 0.4023, 0, 0.4623]], "relaxed_in": "r²SCAN", "starting_structure": "a calculated one from the Alexandria database"}, "ground_state": {"method": "r²SCAN", "program": "dft", "energy_above_hull_meV_per_atom": 110, "magnetic_order": "ferromagnetic"}, "notes_on_the_results": {"notes": ["Spin–orbit coupling is added to the collinear state by second variation. In r²SCAN the spin moments within atomic spheres are Co1 1.98, Co2 2.00, Ni1 0.79, Ni2 0.80, Ni3 0.78 μB. The magnetic atoms are taken to be those of Co1, Co2, Ni1, Ni2 and Ni3.", "The easiest direction is [302]. Spins along b cost 0.054 meV per magnetic atom more, and along [−0.05 0 1], the hardest, 0.065. The barrier between the first two is K = 0.81 MJ/m³, to within about 0.04 from the k-points and how they are summed.", "In meV per magnetic atom, the energy along b less that along [302] is made of +0.065 from spin–orbit coupling in second variation with smearing, −0.004 from removing the smearing and −0.007 from the dipolar fields between the atoms (without a sample's shape). Half the change in each element's spin–orbit energy is Co +0.022, Ni +0.043. That splits what two elements cause together equally between them, and would add up to the first part if second order were exact.", "Orbital moments are means over a site's atoms, projected on orthogonalised (Löwdin) atomic orbitals, in second variation, and positive where parallel to the atom's spin.", "The dipolar part is summed over the spin density of the run without spin–orbit coupling. It leaves out each atom's field on itself, taking an atom to be all the points that lie nearest to it.", "In its projected form, r²SCAN sees the spin density only along the direction that is being tested, so a tilt of the spins away from that direction has no exchange field. Symmetry lets the spins cant when they lie along some of these directions. The projected form leaves out the energy of that canting, which can exceed the whole anisotropy, and reverse its sign.", "The finest k-mesh has 3,200 points. The directions' energies are summed on it by tetrahedra, which have no smearing but converge more slowly with the k-mesh. The density, the spin and orbital moments and the elements' shares have a Gaussian smearing of 0.1 eV. The PAW data and the cutoff, of 561 eV, are the defaults of the DFT code.", "The remaining notes are on the crystal's structure and ground state.", "Another structure of this formula, one from Alexandria in space group I4/mmm, lies 102 meV per atom below the crystal."]}, "run_times": {"this_property": ["r²SCAN single point (10 atoms, 400 k-points, spin-polarised): 23 s on 8 vCPUs (Intel Xeon).", "NumPy and SciPy, dipolar sum over the spin density: 2 s on 8 vCPUs (Intel Xeon).", "r²SCAN single point with force-theorem magnetic anisotropy, continued from the converged state (10 atoms, 400 k-points, 3,200-point k-mesh for the non-self-consistent bands, spin-polarised): 4.3 min on 8 vCPUs (Intel Xeon).", "Together these used 38 vCPU-minutes."]}}